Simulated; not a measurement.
{"formula": "Sr2Ag3AuGa4", "space_group": "P-4m2", "property": "plasma frequency and Fermi velocity", "method": {"name": "r²SCAN", "program": "The DFT code and BoltzTraP2 26.3.1", "known_error": "In our tests on 28 metals, its plasma frequencies missed the measured ones by 13% in the median and were mostly too high, most of all in the magnets Fe and FeSn, at 1.7 and 2.6 times the measured."}, "notes": ["BoltzTraP2 interpolated the bands from 616 irreducible k-points. The sums over the Fermi surface are at 300 K, without spin–orbit coupling. The plasma frequency is Drude's, unscreened. All electrons are taken to have one mean free path λ, which isn't calculated. Correlations that make electrons heavier are left out."], "structure": {"cell": {"a": 4.478, "c": 10.829}, "sites": [["Sr", "2g", 0, 0.5, 0.2498], ["Ag", "1a", 0, 0, 0], ["Ag", "2g", 0, 0.5, 0.6332], ["Au", "1b", 0.5, 0.5, 0], ["Ga", "1c", 0.5, 0.5, 0.5], ["Ga", "1d", 0, 0, 0.5], ["Ga", "2g", 0, 0.5, 0.8749]], "relaxed_in": "r²SCAN", "starting_structure": "a calculated one from the Alexandria database"}, "values": {"plasma_frequency_eV": 5.27, "rms_fermi_velocity_1e5_m_per_s": 7.39, "resistivity_times_mean_free_path_1e-16_ohm_m2": 13.6, "lowest_plasma_frequency_eV": 3.21, "highest_plasma_frequency_eV": 6.04, "resistivity_times_mean_free_path_along_best_axis_1e-16_ohm_m2": 10.3, "resistivity_times_mean_free_path_along_worst_axis_1e-16_ohm_m2": 36.6}, "ground_state": {"method": "r²SCAN", "program": "dft", "energy_above_hull_meV_per_atom": 54, "magnetic_order": "none"}, "notes_on_the_results": {"notes": ["The plasma frequency is 6.04 eV in the ab plane and 3.21 along c, with a root mean square of 5.27. On their own k-mesh, these sums have 0.42 states per eV and atom at the Fermi level.", "The resistivity times λ is 10.3 × 10⁻¹⁶ Ω m² in the ab plane and 36.6 along c, with a harmonic mean of 13.6."]}, "run_times": {"this_property": ["r²SCAN single point with band energies (10 atoms, 196 k-points, bands at 50 k-points): 29 s on 4 vCPUs (AMD EPYC).", "r²SCAN single point with band energies, 6 runs (10 atoms, 196 k-points): from 17 s (bands at 252 k-points) to 46 s (bands at 320 k-points) on 16 vCPUs, summing to 3.4 min.", "BoltzTraP2, band interpolation and Boltzmann transport, 4 runs (10 atoms): from 9 s (8 bands, 252 irreducible k-points) to 20 s (8 bands, 616 irreducible k-points) on 4 vCPUs (AMD EPYC), summing to 51 s.", "Together these used 60 vCPU-minutes."]}}